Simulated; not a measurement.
{"formula": "KVO3", "space_group": "Pbcm", "property": "orbital make-up of the electronic states", "method": {"name": "r²SCAN, with Löwdin's projections of the states", "program": "our DFT code", "known_error": "In our tests on 61 crystals, our DFT code and VASP agreed within 0.05 eV on a centre and 1 point on a share nine times in ten, but another choice of orbitals often changes a share by 10 to 60% of itself, and typically moves a centre by 0.1 eV, or by 0.3 for an early metal's d and 0.7 for a metal's p."}, "notes": ["Our DFT code projects the states on free atoms' orbitals, made orthogonal by Löwdin's method, and our own script averages over energy, so counts and shares are approximate.", "A shell's centre is the mean energy of the middle 80% of its filled states, over all its element's atoms, and its marks are the means around their 10% and 90% points. Its count includes its share of the bonds, so a formally empty shell has one too.", "What a shell has below the lowest energy that is counted, as in the 2s bands of N, O and F, is left out, so its count can be short.", "Energies are from the valence-band top, and states are counted down to −12 eV, or −17 for K 3p. A shell may have gaps between its marks, so its centre is a mean and needn't be a level. Weight in a distant band can pull a mark far out, and the centre too.", "The shares of the highest filled and the lowest empty state are means over any states that are degenerate with them. Those within 0.3 eV can differ, since a flatter band nearby can outweigh that state.", "The rest of the states lies in shells that aren't named, such as most elements' outer s, or in no orbital, as between the atoms. Most metals' empty p shells aren't projected on, so their neighbours' counts and shares take in part of that weight.", "The remaining notes are on the crystal's structure and ground state.", "In a chromate or an alkali metal's vanadate, the gap in r²SCAN can be too wide, as four were by 15 to 23% in our tests."], "values": {"filled_shells": {"K 3p": {"electrons_per_atom": 6.0, "centre_eV": -10.93, "lower_mark_eV": -11.1, "upper_mark_eV": -10.8}, "V 3d": {"electrons_per_atom": 3.0, "centre_eV": -2.79, "lower_mark_eV": -4.0, "upper_mark_eV": -1.5}, "O 2p": {"electrons_per_atom": 4.8, "centre_eV": -1.79, "lower_mark_eV": -3.6, "upper_mark_eV": -0.3}}, "shares_within_0.3_eV_of_the_valence_band_top_percent": {"O 2p": 97, "V 3d": 1, "the rest": 2}, "shares_within_0.3_eV_of_the_conduction_band_bottom_percent": {"V 3d": 73, "O 2p": 24, "the rest": 4}, "shares_of_the_highest_filled_state_percent": {"O 2p": 99, "the rest": 1}, "shares_of_the_lowest_empty_state_percent": {"V 3d": 74, "O 2p": 21, "the rest": 5}}, "structure": {"cell": {"a": 5.189, "b": 10.683, "c": 5.653}, "sites": [["K", "4d", 0.0616, 0.1041, 0.25], ["V", "4d", 0.4761, 0.8396, 0.25], ["O", "4c", 0.4126, 0.25, 0], ["O", "4d", 0.1594, 0.851, 0.25], ["O", "4d", 0.3932, 0.4787, 0.25]], "relaxed_in": "r²SCAN", "starting_structure": "a measured one from the Crystallography Open Database"}, "ground_state": {"method": "r²SCAN", "program": "our DFT code", "energy_above_hull_meV_per_atom": 0, "magnetic_order": "none"}, "notes_on_the_results": {"notes": ["The highest energy at which K 3p holds most of the states is −10.82 eV, and the next band begins 6.75 eV above that."]}, "run_times": {"this_property": ["Our DFT code, r²SCAN single point with density of states (20 atoms, 75 k-points, 660-point k-mesh for the density of states): 32 s on 16 vCPUs (AMD EPYC)."]}}